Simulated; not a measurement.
{"formula": "Sb2O5", "space_group": "Cmcm", "property": "refractive index and optical absorption", "method": {"name": "r²SCAN by independent particles, moved to HSE06's gap, without excitons, local fields, phonons or spin–orbit coupling", "program": "dft", "known_error": "In our tests on 54 crystals with direct gaps over 1.2 eV, it missed the refractive index measured below the gap by 3% on average, while Abbe numbers were about a quarter too high, and absorption near the edge was often only half the measured."}, "notes": ["If p, d or f levels of Sb form a band edge, spin–orbit coupling mixes them, which can brighten a weak or forbidden transition, though not one that parity forbids, and can shrink the spread between polarisations.", "The onsets share the error of HSE06's gap. In our tests on 31 oxides and halides of Zn, Cd, Ga, In, Ge, Sn or Sb, HSE06's gap was nearly always narrower than the measured one, by 0.55 eV on average.", "The remaining notes are on the crystal's structure and ground state.", "The gap in r²SCAN is typically 20 to 30% too narrow, by our tests."], "caution": "The crystal's structure or ground state is in some doubt; see the notes after the results.", "values": {"refractive_index_at_long_wavelengths": 1.9, "electronic_permittivity": 3.63, "refractive_index_at_589_nm": 1.97, "refractive_index_at_589_nm_by_polarisation": {"along a": 1.9, "along b": 1.98, "along c": 2.04}, "birefringence_at_long_wavelengths": 0.073, "birefringence_at_589_nm": 0.139, "abbe_number": null, "onset_of_direct_absorption_at_1_per_μm_eV": 3.37, "onset_above_band_gap_eV": 1.3, "onset_of_direct_absorption_at_10_per_μm_eV": 4.45, "direct_absorption_at_589_nm_per_μm": 0, "efficiency_of_an_ideal_solar_cell_0.5_μm_thick_by_direct_absorption_percent": 9.8}, "measured": ["Measured on Sb2O5 (C2/c): refractive index 2 (at 589 nm).", "Measured on Sb2O5 (phase not stated): refractive index 2 (mean index)."], "structure": {"cell": {"a": 3.934, "b": 10.079, "c": 9.686}, "sites": [["Sb", "8f", 0, 0.1349, 0.0648], ["O", "4c", 0, 0.2064, 0.25], ["O", "8f", 0, 0.0501, 0.6189], ["O", "8f", 0, 0.3164, 0.5367]], "relaxed_in": "r²SCAN", "starting_structure": "a calculated one from the Materials Project"}, "ground_state": {"method": "r²SCAN", "program": "dft", "energy_above_hull_meV_per_atom": 88, "magnetic_order": "none"}, "notes_on_the_results": {"notes": ["Every transition is moved up by 0.94 eV, which makes the least direct gap 2.13 eV, as in HSE06. The band gap in HSE06 is 2.07 eV, and without phonons nothing is absorbed between the two.", "The transition across r²SCAN's least direct gap, at Γ, is weak: its Kane energy 2|p|²/m is 0.25 eV, as a mean over polarisations (0.00 along a, 0.00 along b and 0.74 along c). The first transition at that point whose mean Kane energy is 1 eV or more lies 1.54 eV higher.", "Direct absorption that is under 1 per μm, but can still matter in a thick piece, begins at the least direct gap of 2.13 eV.", "Some polarisation reaches 1 per μm at 2.17 eV, and at 3.65 eV all of them do, a spread of 1.48 eV. By axis, it is first reached at 3.65 eV along a, 3.51 eV along b and 2.17 eV along c.", "Up to 9 eV, the mean ε₂, smoothed by 0.1 eV, has a peak of 2.3 at 6.5 eV.", "The mean index rises by 0.0290 from 656 to 486 nm, for an Abbe number of 33.6, which doesn't count, since the crystal absorbs at or near those wavelengths.", "Sunlight (AM1.5G) offers 13.1 mA/cm² above the band gap of 2.07 eV, of which a film 500 nm thick on a mirror, with no reflection at its front, absorbs 6.1 by direct transitions. With only the radiative loss of a perfect absorber with that gap, a film's efficiency would be 9.8%.", "The remaining notes are on the crystal's structure and ground state.", "The crystal lies 88 meV per atom above another structure of this formula, a measured one (COD 9011205) in space group C2/c."]}, "run_times": {"this_property": ["HSE06 single point with band energies (14 atoms, 96 k-points, bands at 1 k-point): 20 s on 16 vCPUs (AMD EPYC).", "r²SCAN single point with independent-particle optics (14 atoms, 80 k-points, 40-point k-mesh for the optics, 102 bands, k·p interpolation between the k-points): 47 s on 4 vCPUs (AMD EPYC).", "r²SCAN single point with independent-particle optics (14 atoms, 80 k-points, 1 k-point for the optics, 19 empty bands): 11 s on 4 vCPUs (AMD EPYC).", "Together these used 9.2 vCPU-minutes."]}}